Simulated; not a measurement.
{"formula": "C18H12F4N2S2", "space_group": "P2_1/c", "property": "orbital make-up of the electronic states", "method": {"name": "r²SCAN+rVV10, with Löwdin's projections of the states", "program": "our DFT code", "known_error": "In our tests on 61 crystals, our DFT code and VASP agreed within 0.05 eV on a centre and 1 point on a share nine times in ten, but another choice of orbitals often changes a share by 10 to 60% of itself, and typically moves a centre by 0.1 eV, or by 0.3 for an early metal's d and 0.7 for a metal's p."}, "notes": ["Our DFT code projects the states on free atoms' orbitals, made orthogonal by Löwdin's method, and our own script averages over energy, so counts and shares are approximate.", "A shell's centre is the mean energy of the middle 80% of its filled states, over all its element's atoms, and its marks are the means around their 10% and 90% points. Its count includes its share of the bonds, so a formally empty shell has one too.", "What a shell has below the lowest energy that is counted, as in the 2s bands of N, O and F, is left out, so its count can be short.", "Energies are from the valence-band top, and states are counted down to −12 eV. A shell may have gaps between its marks, so its centre is a mean and needn't be a level. Weight in a distant band can pull a mark far out, and the centre too.", "The shares of the highest filled and the lowest empty state are means over any states that are degenerate with them. Those within 0.3 eV can differ, since a flatter band nearby can outweigh that state.", "The rest of the states lies in shells that aren't named, such as most elements' outer s, or in no orbital, as between the atoms.", "The remaining notes are on the crystal's structure and ground state.", "In a crystal of molecules, the gap in r²SCAN+rVV10 was typically 35 to 45% narrower than by G₀W₀ in our tests."], "structure": {"cell": {"a": 15.41, "b": 4.615, "c": 11.353, "beta": 94.94}, "sites": [["C", "4e", 0.0252, 0.134, 0.4011], ["C", "4e", 0.0509, 0.7155, 0.0512], ["C", "4e", 0.0782, 0.5847, 0.9508], ["C", "4e", 0.1596, 0.6768, 0.8968], ["C", "4e", 0.2487, 0.155, 0.3113], ["C", "4e", 0.3148, 0.126, 0.8077], ["C", "4e", 0.3389, -0.0182, 0.7091], ["C", "4e", 0.4071, 0.7179, 0.2366], ["C", "4e", 0.4342, 0.7226, 0.3547], ["H", "4e", 0.1427, 0.7373, 0.8042], ["H", "4e", 0.1855, 0.6307, 0.4434], ["H", "4e", 0.2192, 0.085, 0.2246], ["H", "4e", 0.3077, 0.0199, 0.621], ["H", "4e", 0.4353, 0.6439, 0.6731], ["H", "4e", 0.485, 0.6456, 0.8988], ["N", "4e", 0.2258, 0.0491, 0.4079], ["S", "4e", 0.3764, 0.0141, 0.9336], ["F", "4e", 0.0474, 0.2296, 0.8039], ["F", "4e", 0.0983, 0.5692, 0.6041]], "relaxed_in": "r²SCAN+rVV10", "starting_structure": "a measured one from the Crystallography Open Database"}, "values": {"filled_shells": {"C 2p": {"electrons_per_atom": 2.7, "centre_eV": -5.09, "lower_mark_eV": -9.3, "upper_mark_eV": -0.8}, "H 1s": {"electrons_per_atom": 0.7, "centre_eV": -5.87, "lower_mark_eV": -9.4, "upper_mark_eV": -2.3}, "N 2p": {"electrons_per_atom": 3.5, "centre_eV": -2.97, "lower_mark_eV": -7.3, "upper_mark_eV": -0.5}, "S 3p": {"electrons_per_atom": 3.7, "centre_eV": -3.3, "lower_mark_eV": -7.3, "upper_mark_eV": -1.0}, "F 2p": {"electrons_per_atom": 5.2, "centre_eV": -6.3, "lower_mark_eV": -9.5, "upper_mark_eV": -3.5}}, "shares_within_0.3_eV_of_the_valence_band_top_percent": {"C 2p": 74, "N 2p": 18, "S 3p": 4, "H 1s": 1, "the rest": 2}, "shares_within_0.3_eV_of_the_conduction_band_bottom_percent": {"C 2p": 62, "N 2p": 19, "S 3p": 12, "H 1s": 2, "the rest": 5}, "shares_of_the_highest_filled_state_percent": {"C 2p": 74, "N 2p": 18, "S 3p": 5, "H 1s": 1, "F 2p": 1, "the rest": 1}, "shares_of_the_lowest_empty_state_percent": {"C 2p": 61, "N 2p": 18, "S 3p": 13, "H 1s": 2, "the rest": 6}}, "ground_state": {"method": "r²SCAN+rVV10", "program": "our DFT code", "energy_above_hull_meV_per_atom": 357, "magnetic_order": "none"}, "notes_on_the_results": {"notes": ["The remaining notes are on the crystal's structure and ground state.", "Its volume ends 9% smaller than in the measured structure from which it began. The calculation leaves out thermal and zero-point expansion."]}, "run_times": {"this_property": ["Our DFT code, r²SCAN+rVV10 single point with density of states (76 atoms, 54 k-points, 240-point k-mesh for the density of states): 3.0 min on 16 vCPUs (Intel Xeon)."]}}